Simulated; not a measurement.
{"material": "amorphous SiO₂/largely crystalline HfO₂ with an oxide layer of 75% B and 25% Lu", "family": "dipole layers between amorphous silica and largely crystalline hafnia", "design": {"dopant": "Lu", "codopant": "B", "share": 75}, "added_cations_1e14_per_cm2": {"B": 5.44, "Lu": 1.81}, "method": "Learned potentials made this structure. NEP89 quenched the two films, and PET-MAD relaxed them, and then, with every mass set to 25 u, melted the middle of the stack at 5000 K, held it at 3200 K for 4.5 ps, cooled it to 1400 K in 9 ps and then to 100 K, and relaxed it. r²SCAN at 500 eV (PAW, Γ point, dipole correction) then relaxed it for up to 12 steps, towards 0.12 eV/Å. Atoms tagged 0 stayed where the potentials put them, and those tagged 2 moved as one body. The undoped stacks' and crystalline oxides' values were calculated beforehand in the DFT code, with the same PAW files. A threshold shift is the vacuum step of a blank, which is the same stack with a layer of HfO₂, less this stack's.", "check_against_measurements": "This method missed its check: for six elements, differences between mean shifts were 0.32 V off, where 0.25 was allowed and predicting no change gives 0.44. That supports a large change's direction, and not its size. The other quantities are unchecked. No measured shift was compared for B. No measured shift was compared for Lu.", "limits": "There is no silicon channel, gate metal or fixed charge, and the layer was put at the interface by hand. The potentials have no explicit long-range electrostatics. PET-MAD's energies favour large dipoles more than r²SCAN's do, so it probably exaggerates differences between layers. The slab's free faces can set its gap. The melt's height is fixed by an assumed volume for each oxide, which the added thickness mostly repeats.", "note": "This is one small glass. Its step scatters from glass to glass by 0.6 to 1.2 V, depending on the layer, so only the mean of many is a prediction. A state's shares are as the DFT code divides it among the atoms, and another division would give other shares.", "zero_of_the_shifts": "The blank only adds HfO₂ to HfO₂, which should shift nothing, yet its vacuum step lies 0.26 ± 0.05 V from that of the stack with no layer, for an unknown cause. So the zero of these shifts is unsure by about that much, and those from the blank were mostly more negative than the measured ones. This layer's mean shift is negative from the blank and positive from the stack with no layer, so the calculation doesn't show which way it moves a threshold.", "threshold_shift_of_all_cells_V": {"mean": -0.133, "standard_error": 0.079, "cells": 128, "mean_from_the_stack_with_no_layer": 0.132}, "r2SCAN": {"vacuum_step_hafnia_less_silica_eV": -1.341, "slab_gap_eV": 4.077, "highest_filled_state_shares": {"Si": 0.0, "O": 0.92, "Hf": 0.01, "Lu": 0.04, "B": 0.03}, "lowest_empty_state_shares": {"Si": 0.0, "O": 0.4, "Hf": 0.6, "Lu": 0.0, "B": 0.0}, "threshold_shift_V": -0.187, "largest_force_left_eV_per_angstrom": 0.533, "dopants": {"B": {"effective_coordination_number": 2.93, "oxygen_bond_angstrom": 1.375, "share_of_its_oxygens_on_Si": 0.2, "share_of_its_oxygens_on_Hf": 0.47}, "Lu": {"effective_coordination_number": 3.6, "oxygen_bond_angstrom": 2.132, "share_of_its_oxygens_on_Si": 0.25, "share_of_its_oxygens_on_Hf": 0.38}}, "Si_O_Si_bridges": 45, "oxygens_on_one_Si": 6, "O_O_bonds": 0}, "structure_from_the_learned_potentials": {"cell_angstrom": [10.5, 10.5, 29.0], "elements": "Si O O O O O O O O O Si O Si O O Si Si Si O O O O Si O O O O O Si O O Si O O O Si Si O O O O O O O O Si O Si O O Si Si Si O Si Si Si Si O O Si O O Si O O O Si O O Si O O O Hf Hf Hf O O Hf Hf O O O O Hf O O O Hf O O Hf O O O Hf O O Hf Hf Hf O Hf O O O O Hf O Hf O O O Hf Hf O O O O Hf O Hf O Hf O O O O Hf O O O O O O O Hf O O O O Hf Hf O O Lu O O O Lu B O B O B O O B O O O B B", "tags": "10111111100010110000100100100100111111000100100010111111100011001100011121121111111122221112121212122121122122222111212221212212122211211121122211111111111111111111", "positions_angstrom": [[6.827, 4.151, 11.732], [1.604, 3.578, 8.766], [9.138, 1.678, 9.561], [0.121, 3.365, 10.926], [7.554, 5.557, 12.199], [8.145, 9.836, 10.112], [6.963, 0.266, 12.427], [5.942, 4.593, 10.397], [5.697, 9.186, 10.62], [5.848, 6.997, 9.129], [1.526, 3.075, 7.233], [8.261, 9.441, 5.502], [9.394, 2.321, 11.001], [1.726, 1.472, 7.168], [9.852, 6.885, 11.978], [0.444, 7.652, 12.862], [8.939, 3.014, 6.148], [4.393, 4.19, 7.175], [9.164, 0.213, 7.625], [5.529, 4.785, 6.117], [1.946, 0.848, 9.668], [5.599, 0.946, 6.331], [9.341, 0.075, 6.008], [2.457, 7.06, 15.373], [7.541, 5.536, 7.686], [2.897, 3.779, 6.57], [4.751, 10.485, 14.309], [0.413, 10.182, 5.746], [8.28, 0.438, 8.946], [1.941, 7.474, 12.283], [4.138, 5.215, 8.408], [7.196, 8.347, 6.134], [1.911, 5.193, 11.153], [7.591, 8.192, 12.031], [0.459, 9.516, 10.58], [0.432, 10.395, 11.987], [1.682, 9.743, 9.541], [5.977, 3.36, 12.831], [1.435, 9.415, 7.986], [3.192, 10.084, 6.097], [8.231, 4.339, 5.445], [9.828, 1.089, 12.011], [5.116, 2.912, 7.871], [6.744, 0.899, 8.66], [8.345, 6.724, 9.907], [7.1, 5.345, 6.127], [7.702, 2.66, 7.172], [7.386, 6.855, 8.63], [3.038, 9.014, 10.081], [7.171, 6.848, 5.446], [1.583, 3.792, 10.398], [4.989, 5.744, 9.716], [2.753, 1.286, 11.014], [8.073, 3.122, 11.428], [4.439, 9.859, 9.932], [8.303, 6.835, 11.531], [7.096, 9.587, 11.359], [1.708, 10.411, 6.729], [7.702, 8.119, 7.664], [9.097, 1.572, 5.356], [3.989, 6.725, 14.827], [3.683, 5.948, 13.389], [4.488, 10.1, 8.326], [6.295, 1.896, 7.469], [0.139, 9.24, 13.091], [1.906, 0.576, 12.221], [5.653, 8.899, 6.152], [4.717, 10.113, 6.717], [10.487, 3.394, 6.659], [2.752, 2.876, 11.069], [2.92, 6.213, 11.948], [4.087, 6.425, 10.863], [4.708, 5.948, 23.643], [1.229, 6.073, 20.047], [4.998, 6.023, 18.035], [6.147, 9.451, 22.117], [0.147, 2.664, 18.077], [4.078, 4.182, 18.014], [8.978, 5.877, 19.844], [7.559, 0.656, 19.559], [2.507, 7.801, 19.521], [4.774, 5.947, 15.988], [6.426, 2.524, 19.921], [6.446, 5.832, 19.762], [2.266, 5.95, 23.592], [0.896, 2.45, 22.111], [9.958, 9.45, 23.643], [5.032, 0.701, 21.825], [3.71, 5.998, 19.712], [5.054, 2.448, 18.229], [8.84, 2.161, 19.096], [10.281, 7.7, 21.829], [5.129, 9.293, 18.158], [5.033, 7.699, 21.83], [8.876, 9.641, 16.339], [10.282, 4.201, 21.827], [10.142, 9.285, 17.87], [2.266, 2.451, 23.585], [6.737, 9.679, 15.183], [8.812, 4.199, 23.22], [6.149, 2.45, 22.122], [7.864, 4.163, 19.415], [9.958, 5.95, 23.643], [7.746, 7.545, 19.439], [1.048, 7.816, 18.083], [5.032, 4.199, 21.829], [2.308, 0.698, 21.63], [3.004, 1.216, 15.309], [0.897, 5.951, 22.117], [2.266, 9.454, 23.59], [3.56, 4.198, 23.218], [7.517, 2.453, 23.599], [7.56, 4.196, 21.636], [6.144, 0.643, 18.122], [2.757, 4.194, 19.603], [0.051, 5.944, 18.424], [7.56, 0.705, 21.636], [1.112, 2.447, 19.931], [7.559, 7.7, 21.635], [4.707, 9.449, 23.641], [3.56, 0.698, 23.215], [9.321, 4.306, 17.875], [6.146, 5.949, 22.119], [7.613, 4.353, 15.567], [3.561, 7.698, 23.219], [7.517, 9.453, 23.59], [3.849, 7.684, 17.957], [2.31, 4.202, 21.631], [3.653, 9.686, 19.461], [8.811, 7.699, 23.219], [9.96, 2.449, 23.64], [10.281, 0.699, 21.825], [6.381, 9.336, 19.978], [1.16, 2.332, 16.344], [4.707, 2.447, 23.644], [0.585, 0.549, 18.134], [1.199, 9.451, 20.048], [2.265, 0.706, 19.493], [7.517, 5.951, 23.592], [8.808, 9.484, 19.308], [9.038, 7.264, 17.745], [2.309, 7.7, 21.635], [0.897, 9.45, 22.115], [8.812, 0.7, 23.22], [6.396, 7.682, 17.92], [3.751, 2.347, 19.823], [6.26, 1.609, 13.864], [4.9, 8.087, 14.511], [6.591, 4.05, 17.74], [4.253, 0.732, 10.82], [8.853, 6.039, 15.754], [1.176, 6.61, 15.37], [6.007, 2.557, 16.021], [5.501, 9.283, 14.696], [4.211, 9.98, 16.502], [7.95, 8.987, 15.534], [0.488, 5.923, 16.319], [3.053, 1.59, 17.637], [6.765, 3.665, 16.324], [1.336, 4.301, 18.228], [0.306, 6.872, 14.303], [8.097, 7.759, 15.054], [2.358, 1.735, 16.422], [3.929, 0.233, 15.432]]}, "structure_after_r2SCAN": {"cell_angstrom": [10.5, 10.5, 29.0], "elements": "Si O O O O O O O O O Si O Si O O Si Si Si O O O O Si O O O O O Si O O Si O O O Si Si O O O O O O O O Si O Si O O Si Si Si O Si Si Si Si O O Si O O Si O O O Si O O Si O O O Hf Hf Hf O O Hf Hf O O O O Hf O O O Hf O O Hf O O O Hf O O Hf Hf Hf O Hf O O O O Hf O Hf O O O Hf Hf O O O O Hf O Hf O Hf O O O O Hf O O O O O O O Hf O O O O Hf Hf O O Lu O O O Lu B O B O B O O B O O O B B", "tags": "10111111100010110000100100100100111111000100100010111111100011001100011121121111111122221112121212122121122122222111212221212212122211211121122211111111111111111111", "positions_angstrom": [[6.744, 4.095, 11.642], [1.604, 3.578, 8.766], [9.144, 1.659, 9.556], [0.058, 3.337, 10.943], [7.531, 5.453, 12.192], [8.14, 9.782, 10.06], [6.93, 0.218, 12.322], [5.933, 4.62, 10.313], [5.658, 9.18, 10.584], [5.848, 6.997, 9.129], [1.526, 3.075, 7.233], [8.261, 9.441, 5.502], [9.331, 2.295, 11.009], [1.726, 1.472, 7.168], [9.813, 6.831, 12.084], [0.422, 7.641, 12.937], [8.939, 3.014, 6.148], [4.393, 4.19, 7.175], [9.164, 0.213, 7.625], [5.529, 4.785, 6.117], [1.986, 0.87, 9.619], [5.599, 0.946, 6.331], [9.341, 0.075, 6.008], [2.336, 6.005, 15.184], [7.541, 5.536, 7.686], [2.897, 3.779, 6.57], [4.559, 9.634, 13.837], [0.413, 10.182, 5.746], [8.28, 0.438, 8.946], [1.91, 7.369, 12.333], [4.138, 5.215, 8.408], [7.196, 8.347, 6.134], [1.72, 5.292, 10.849], [7.53, 8.132, 11.986], [0.416, 9.572, 10.541], [0.367, 10.405, 11.974], [1.66, 9.768, 9.533], [5.765, 3.283, 12.583], [1.435, 9.415, 7.986], [3.192, 10.084, 6.097], [8.231, 4.339, 5.445], [9.744, 1.068, 12.016], [5.116, 2.912, 7.871], [6.744, 0.899, 8.66], [8.336, 6.685, 9.925], [7.1, 5.345, 6.127], [7.702, 2.66, 7.172], [7.386, 6.855, 8.63], [3.006, 9.058, 10.112], [7.171, 6.848, 5.446], [1.482, 3.792, 10.357], [4.963, 5.769, 9.694], [2.688, 1.337, 10.997], [7.991, 3.082, 11.363], [4.406, 9.882, 9.938], [8.281, 6.767, 11.561], [7.084, 9.52, 11.286], [1.708, 10.411, 6.729], [7.702, 8.119, 7.664], [9.097, 1.572, 5.356], [3.815, 5.869, 14.502], [3.42, 5.291, 13.02], [4.488, 10.1, 8.326], [6.295, 1.896, 7.469], [0.128, 9.238, 13.058], [1.826, 0.625, 12.172], [5.653, 8.899, 6.152], [4.717, 10.113, 6.717], [10.487, 3.394, 6.659], [2.674, 2.929, 11.08], [2.775, 6.104, 11.769], [4.003, 6.452, 10.788], [4.435, 5.044, 23.021], [0.959, 5.14, 19.417], [4.788, 5.116, 17.562], [5.874, 8.547, 21.494], [-0.117, 1.762, 17.42], [3.82, 3.312, 17.468], [8.725, 4.973, 19.228], [7.304, -0.241, 18.936], [2.262, 6.902, 18.905], [4.717, 5.021, 15.508], [6.167, 1.629, 19.326], [6.192, 4.945, 19.212], [1.994, 5.046, 22.97], [0.624, 1.546, 21.489], [9.686, 8.546, 23.021], [4.759, -0.203, 21.203], [3.43, 5.106, 19.156], [4.776, 1.574, 17.67], [8.581, 1.266, 18.485], [10.008, 6.796, 21.206], [4.885, 8.42, 17.529], [4.76, 6.795, 21.208], [8.592, 8.873, 15.937], [10.01, 3.297, 21.205], [9.931, 8.4, 17.335], [1.994, 1.546, 22.962], [6.376, 8.777, 15.04], [8.54, 3.294, 22.598], [5.877, 1.546, 21.499], [7.63, 3.25, 18.825], [9.686, 5.045, 23.021], [7.506, 6.676, 18.853], [0.824, 6.876, 17.453], [4.76, 3.295, 21.207], [2.035, -0.206, 21.007], [2.949, 0.598, 14.73], [0.625, 5.047, 21.495], [1.994, 8.55, 22.968], [3.288, 3.294, 22.595], [7.245, 1.549, 22.977], [7.288, 3.291, 21.014], [5.861, -0.212, 17.526], [2.447, 3.301, 18.982], [-0.216, 5.025, 17.791], [7.287, -0.199, 21.014], [0.835, 1.582, 19.301], [7.286, 6.796, 21.013], [4.435, 8.545, 23.018], [3.288, -0.206, 22.593], [9.047, 3.401, 17.26], [5.874, 5.045, 21.497], [7.28, 3.535, 14.995], [3.289, 6.794, 22.596], [7.244, 8.549, 22.968], [3.644, 6.793, 17.398], [2.038, 3.297, 21.008], [3.384, 8.813, 18.83], [8.539, 6.795, 22.597], [9.688, 1.544, 23.018], [10.008, -0.205, 21.203], [6.109, 8.46, 19.353], [0.873, 1.436, 15.662], [4.435, 1.543, 23.021], [0.345, -0.324, 17.528], [0.907, 8.539, 19.4], [2.005, -0.176, 18.875], [7.245, 5.047, 22.97], [8.57, 8.586, 18.771], [8.792, 6.407, 17.175], [2.037, 6.795, 21.012], [0.624, 8.546, 21.493], [8.54, -0.205, 22.597], [6.167, 6.791, 17.354], [3.477, 1.448, 19.25], [5.501, 1.336, 13.272], [4.633, 7.266, 14.175], [6.332, 3.208, 17.195], [4.218, 0.754, 10.931], [8.474, 5.254, 15.233], [0.981, 6.031, 15.11], [5.595, 1.835, 15.466], [5.234, 8.46, 14.347], [3.79, 9.183, 15.987], [7.668, 8.206, 15.153], [0.127, 5.076, 15.612], [2.714, 0.816, 17.063], [6.435, 2.886, 15.777], [1.074, 3.405, 17.545], [0.328, 7.084, 14.46], [7.892, 7.047, 14.525], [2.12, 0.973, 15.803], [3.709, -0.538, 14.897]]}, "run_times": ["melt and quench of 2 cells with the learned potential PET-MAD, 64 runs (164 atoms): 1,990 to 3,538 s each on 4 vCPUs (AMD EPYC, Intel Xeon).", "r²SCAN relaxation, 128 runs (164 atoms): 103 to 1,039 s each on 16 vCPUs (AMD EPYC, Intel Xeon).", "HSE06 single point, 4 runs (164 atoms): 439 to 869 s each on 16 vCPUs (AMD EPYC, Intel Xeon)."]}